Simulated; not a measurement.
{"what": "the Si 2p and C 1s XPS lines at a defect", "defect": "a vacancy of O", "passivant": "2 H", "place": "0.9 Å into the amorphous SiO₂ from interface 1, the Si face, (0001), of 4H-SiC under nitrided SiO₂", "stack": "nitrided SiO₂ on the polar faces of 4H-SiC", "series": ["XPS lines: the passivants of one O vacancy (at O268, a vacancy of O) in a stack of nitrided SiO₂ on the polar faces of 4H-SiC, by the passivant"], "model": "The clean cell has 283 atoms and is 11.1 × 11.1 Å in the plane. It repeats 15 Å of 4H-SiC and 12 Å of amorphous SiO₂, with no vacuum. In the plane the 4H-SiC has r²SCAN's lattice constant (a = 3.078 Å). The film is one small, fully bonded network of about 2.3 g/cm³, which stands in for the glass. It has five N atoms near interface 1, but its band edges and permittivity are taken as the pure oxide's. Interface 1 has six Si–O and five Si–N bonds to the film, with one C adatom on three Si. Interface 2 has three C–Si and three C–O bonds to the film, with eight threefold N atoms in place of C. The cell is one of 48 networks that were annealed by switching bonds under a model of springs, with three H atoms on chosen sorts of site. The learned potential PET-MAD relaxed the lowest, and r²SCAN chose among eight for a low energy, a clean gap, a small field in the channel and a usual density. The cell was aged until 47 anneals and pushes with PET-MAD proposed nothing that r²SCAN put 0.01 eV lower. r²SCAN then relaxed its atoms and its period. A real interface has many local structures, and this is only one.", "method": "XPS binding energies by ΔSCF in VASP 6.6.1, with plane waves to 420 eV and PAW potentials, in the screened hybrid HSE06, the meta-GGA r²SCAN and the GGA PBEsol, each self-consistent. A binding energy is the total energy with one core electron taken from one atom, less the ground state's, with the atoms held. The valence electrons relax about the hole. The hole is spherical and has no spin, and the other core electrons are frozen, so there are no multiplets, spin–orbit splittings, satellites or widths. The structures were relaxed beforehand in our DFT code's HSE06. The runs have the one k-point (¼, ¼, ¼). The electron leaves the cell, and the hole's periodic images are removed by this study's own solution of Komsa and Pasquarello's model, with the layers' calculated optical permittivities. That leaves a lone hole at its nearest interface, with the thick layer on each side going on for ever, and with any layer of under 8.5 Å between them as it is. No layer has free carriers. The defect has the lowest form that a search found near its site, from starts that were built by rule or proposed by learned potentials. It's named as it was built, and its bonds show what it became. Only a few of the added and near atoms have a hole. Most near ones were picked for a bond to an added atom or for the largest change of their potential in our DFT code, so they aren't typical. Each charge has the spin that a search for lower electronic states found in our DFT code, and keeps it with the hole. Of the charges that stayed at the defect, those given are up to three that HSE06 has lowest as the Fermi level crosses the gap of 4H-SiC, with the one at its top, and the neutral one of a bare O vacancy. None under −4 was tried, and those over +4 only for some impurities and added protons. The defect's own images are removed by that model too, with static permittivities, and its cell is lined up with the clean stack at the far atoms. The PAW files are C, H, N, O and Si_GW. VASP's warning from BRMIX comes once, as a charged cell's run starts from neutral atoms' densities, and is harmless there. Where mixing didn't settle, a run went on by direct minimisation, and any error from FEXCP is that first try's.", "known_errors": "Against measurements, this study's HSE06 values (r²SCAN's at metals) were off on average by 0.32 eV (28.4%) in 55 shifts of atoms at interfaces or defects (with the right sign in 50 of the 51 of 0.3 eV or more), 0.33 eV (12.1%) in 16 shifts between layers (with the right sign in 16 of the 16 of 0.3 eV or more) and 0.42 eV (42% of a typical shift of 1 eV) in 38 lines counted from another element's or from a metal's Fermi level. Our marks are 25% with nine right signs in ten for each of the first two groups, and 0.5 eV for the third. By those, the first misses. Without GeO₂'s values, whose miss led us to change Ge's PAW file, the first group was 0.29 eV (26.6%) off, and the first misses. 49 more measured values have no calculated one. A measured peak's assignment to a bonding is itself often inferred, and some were measured on another shell, as Ga's and Ge's 3d. Of the shifts in the first two groups, Si's 36 were 0.20 eV (10.8%) off. As a test of the frozen core, HSE06's shifts between gas molecules were set against all-electron ΔSCF in PySCF: Si 2p was, on average over 5 shifts, 0.26 eV (12%) too large; C 1s was, on average over 6 shifts, 0.09 eV (2%) off, mostly too large. In r²SCAN, a cell of twice the area moved six shifts in three clean stacks by up to 0.04 eV (4% of a shift of 1 eV), and a 4 × 4 mesh of k-points by up to 0.01. A shift between two layers includes this model's interface dipole. Its error can only be judged from the band offsets, which have the functional's own error too. Over this study's defects the size checks average 0.02, 0.03 and 0.07 eV at charges 0, ±1 and ±2 (about 9, 3 and 6% of the initial-state changes), though far-reaching forms have none. At ±3 and ±4, where few have one, the correction for the defect's images averages 0.4 eV (25%). No higher charge has one, so those are the least sure. ", "notes": ["With the defect in charge +2, some of its carriers may lie in one of the stack's own traps, and not on the defect.", "A hole and its periodic images can pull an empty level under the filled ones, and the lowest state then has electrons in that level, which sudden photoemission need not put there. Where that happened or was likely, or the run didn't settle, the value is instead that of the state which direct minimisation reaches from the ground state's orbitals, with no empty bands, of which VASP warns. That is so in PBEsol for C181 in charge +2."], "conventions": "A shift is positive where the binding energy is higher, and counts from a layer's mean line in the clean stack: Si 2p and C 1s from that of the 4H-SiC. A mean line is that of the layer's regular inner atoms, with their mean initial state and the mean screening of up to three of them. A shift's initial-state part is that of the core's Kohn–Sham level in the ground state, and its final-state part is the rest, which comes from how the hole is screened. Each binding energy is calculated as a difference from the same line in a gas, and put on an absolute scale by the measured Si 2p at 107.3 eV in SiH₄ (as given in Ozaki, arXiv:1607.05544, 2016) and C 1s at 290.91 eV in CH₄ (as given in Huang, J. Chem. Theory Comput., 20, 7990, 2024). A shift uses no measured value. The valence edge of 4H-SiC is its bulk's, at the layer's middle in the clean stack, in each functional's own bands, and a crystal's includes spin–orbit coupling. Its distance from this cell's last filled level is our DFT code's, with r²SCAN's for PBEsol. A measurement from the Fermi level is higher by that level's height over the edge. An IAO charge is an atom's charge in our DFT code's intrinsic atomic orbitals, in HSE06, without the hole. Atoms keep their numbers in the clean stack. A depth counts from the plane that divides two layers, which an interface's own atoms can lie on either side of. Interface 1 is the Si face, (0001), of 4H-SiC under nitrided SiO₂. Interface 2 is the C face, (000-1), of 4H-SiC under nitrided SiO₂. Added atoms follow the last. A change is an atom's binding energy with the defect, less its own in the clean stack. Places in Å count from the defect's centre, with z across the layers. In the model of the images the defect is three Gaussian charges of either sign, at that centre and 4 Å above and below it, which add up to its own and are fitted to the far atoms' levels.", "mean_lines_of_the_clean_stack": [{"line": "Si 2p", "layer": "4H-SiC", "inner_atoms": 60, "of_which_a_hole_counts_in_the_mean": 1, "shift_eV": "the zero", "Si 2p binding energy from the valence edge of 4H-SiC, eV": {"HSE06": 99.23, "r²SCAN": 99.57, "PBEsol": 99.78}, "standard_deviation_of_their_initial_state_shifts_in_PBEsol_eV": 0.13, "slope_of_the_layer's_initial_state_shifts_along_z_in_PBEsol_eV_per_nm": -0.12, "part of the line that is screening by the other layers, in the continuum model, eV": 0.04}, {"line": "C 1s", "layer": "4H-SiC", "inner_atoms": 60, "of_which_a_hole_counts_in_the_mean": 1, "shift_eV": "the zero", "C 1s binding energy from the valence edge of 4H-SiC, eV": {"HSE06": 281.51, "r²SCAN": 281.8, "PBEsol": 282.26}, "standard_deviation_of_their_initial_state_shifts_in_PBEsol_eV": 0.09, "slope_of_the_layer's_initial_state_shifts_along_z_in_PBEsol_eV_per_nm": -0.12, "part of the line that is screening by the other layers, in the continuum model, eV": 0.04}, {"line": "Si 2p", "layer": "amorphous SiO₂", "inner_atoms": 17, "of_which_a_hole_counts_in_the_mean": 3, "shift_eV": {"HSE06": 2.66, "r²SCAN": 2.72, "PBEsol": 2.51}, "Si 2p binding energy from the valence edge of 4H-SiC, eV": {"HSE06": 101.89, "r²SCAN": 102.29, "PBEsol": 102.29}, "standard_deviation_of_their_initial_state_shifts_in_PBEsol_eV": 0.18, "part of the line that is screening by the other layers, in the continuum model, eV": -0.16}], "the_same_atoms_in_the_clean_stack": [{"atom": "Si175", "place": "0.8 Å into the 4H-SiC from interface 1", "bonds_angstrom": {"O268": 1.647, "C160": 1.853, "C159": 1.87, "C157": 1.889}, "iao_charge": 1.27, "Si 2p shift, eV": {"HSE06": 0.37, "r²SCAN": 0.38, "PBEsol": 0.33}, "parts_of_PBEsol's_shift_eV": {"initial_state": 0.01, "final_state": 0.32}}, {"atom": "Si199", "place": "1.5 Å into the amorphous SiO₂ from interface 1", "bonds_angstrom": {"O266": 1.583, "O268": 1.633, "O251": 1.645, "N188": 1.731}, "iao_charge": 1.74, "Si 2p shift, eV": {"HSE06": 1.84, "r²SCAN": 1.91, "PBEsol": 1.71}, "parts_of_PBEsol's_shift_eV": {"initial_state": 0.67, "final_state": 1.04}}, {"atom": "C181", "place": "0.5 Å into the amorphous SiO₂ from interface 1", "bonds_angstrom": {"H182": 1.088, "Si166": 1.983, "Si178": 2.012, "Si168": 2.013}, "C 1s shift, eV": {"PBEsol": 0.39}, "parts_of_PBEsol's_shift_eV": {"initial_state": 0.58, "final_state": -0.19}}], "with_the_defect": [{"charge": "+2", "net_spin_moment_mu_B": 0, "place": "1.3 Å into the amorphous SiO₂ from interface 1", "new_bonds_angstrom": {"C152–C181": 1.7, "Si175–H284": 1.48, "Si199–H285": 1.46}, "broken_bonds_angstrom": {"Si168–C181": 2.71}, "atoms_with_a_hole": [{"atom": "Si175", "which": "bonded to the added H", "place": "0.8 Å into the 4H-SiC from interface 1", "bonds_angstrom": {"H284": 1.477, "C157": 1.876, "C160": 1.878, "C159": 1.881}, "iao_charge": 0.93, "parts_of_PBEsol's_shift_eV": {"initial_state": 0.52, "final_state": 0.21}, "change_eV": {"PBEsol": 0.4}, "parts_of_PBEsol's_change_eV": {"initial_state": 0.5, "final_state": -0.1}}, {"atom": "Si199", "which": "bonded to the added H", "place": "1.8 Å into the amorphous SiO₂ from interface 1", "bonds_angstrom": {"H285": 1.459, "O266": 1.613, "O251": 1.657, "N188": 1.728}, "iao_charge": 1.46, "parts_of_PBEsol's_shift_eV": {"initial_state": 0.87, "final_state": 0.94}, "change_eV": {"r²SCAN": 0.09, "PBEsol": 0.1}, "parts_of_PBEsol's_change_eV": {"initial_state": 0.2, "final_state": -0.1}}, {"atom": "C181", "which": "4.1 Å from the defect's centre", "place": "0.1 Å into the amorphous SiO₂ from interface 1", "bonds_angstrom": {"H182": 1.093, "C152": 1.7, "Si166": 1.852, "Si178": 1.855}, "iao_charge": -0.63, "parts_of_PBEsol's_shift_eV": {"initial_state": 2.69}, "parts_of_PBEsol's_change_eV": {"final_state": 0.08}}], "near_atoms_angstrom": {"Si199": [-1.27, 0.52], "H284": [0.36, 1.42, -0.6], "O251": [0.88, -1.34, -0.46], "O266": [-0.27, -0.22, 1.73], "N188": [-1.82, -0.67, -0.34], "Si175": [0.32, 1.37, -2.07], "Si180": [1.11, -1.55, -2.07], "H285": [-0.67, -2.62, 1.04], "C159": [1.59, 0.14, -2.71], "C157": [-1.38, 0.87, -2.7], "N187": [-2.62, 2.1, -0.26], "Si201": [-0.46, -0.6, 3.3], "O273": [2.12, -2.38, 1.82], "H183": [-0.94, -3.86, -0.59], "C181": [3.28, 2.2, -1.17], "O272": [-1.62, -1.75, 3.41], "C160": [3.06, -2.75], "O232": [-0.06, 4.43, -0.51], "Si214": [-2.1, -3.26, 3.79], "O263": [-1.65, -4.4, 2.72], "O226": [0.59, -5.34, 1.73]}, "PBEsol's initial-state changes of the near atoms' lines, with no hole, eV": {"Si199 2p": 0.2, "N188 1s": 0.7, "Si175 2p": 0.5, "Si180 2p": 0.8}}, {"charge": "0", "net_spin_moment_mu_B": 0, "place": "1.3 Å into the amorphous SiO₂ from interface 1", "new_bonds_angstrom": {"Si175–H284": 1.48, "Si199–H285": 1.46}, "atoms_with_a_hole": [{"atom": "Si175", "which": "bonded to the added H", "place": "0.7 Å into the 4H-SiC from interface 1", "bonds_angstrom": {"H284": 1.48, "C160": 1.87, "C159": 1.88, "C157": 1.896}, "iao_charge": 0.9, "Si 2p shift, eV": {"HSE06": -0.24, "r²SCAN": -0.22, "PBEsol": -0.23}, "parts_of_PBEsol's_shift_eV": {"initial_state": -0.46, "final_state": 0.23}, "change_eV": {"HSE06": -0.6, "r²SCAN": -0.6}, "parts_of_PBEsol's_change_eV": {"final_state": -0.09}}, {"atom": "Si199", "which": "bonded to the added H", "place": "1.8 Å into the amorphous SiO₂ from interface 1", "bonds_angstrom": {"H285": 1.461, "O266": 1.623, "O251": 1.646, "N188": 1.718}, "iao_charge": 1.46, "Si 2p shift, eV": {"HSE06": 1.26, "r²SCAN": 1.31, "PBEsol": 1.15}, "parts_of_PBEsol's_shift_eV": {"initial_state": 0.18, "final_state": 0.97}, "change_eV": {"HSE06": -0.58, "r²SCAN": -0.6, "PBEsol": -0.55}, "parts_of_PBEsol's_change_eV": {"initial_state": -0.49, "final_state": -0.06}}, {"atom": "C181", "which": "4.5 Å from the defect's centre", "place": "0.5 Å into the amorphous SiO₂ from interface 1", "bonds_angstrom": {"H182": 1.088, "Si166": 1.98, "Si168": 2.016, "Si178": 2.017}, "C 1s shift, eV": {"HSE06": 0.49, "PBEsol": 0.4}, "parts_of_PBEsol's_shift_eV": {"initial_state": 0.59, "final_state": -0.19}, "change_eV": {"HSE06": 0.01, "r²SCAN": 0.01, "PBEsol": 0.01}, "parts_of_PBEsol's_change_eV": {"initial_state": 0.01, "final_state": 0.0}}], "near_atoms_angstrom": {"Si199": [-1.28, 0.5], "H284": [0.33, 1.41, -0.59], "O251": [0.9, -1.37], "O266": [-0.26, -0.23, 1.72], "N188": [-0.35], "Si175": [0.34, 1.38, -2.07], "Si180": [1.16, -1.52, -2.07], "H285": [-0.66, -2.61, 1.05], "C159": [1.66, 0.18, -2.66], "C157": [-1.38, 0.88, -2.7], "Si201": [-0.6, 3.28], "N187": [-2.63, 2.09, -0.27], "O273": [2.14, -2.38], "H183": [-0.92, -3.86, -0.61], "O272": [-1.6, -1.75, 3.43], "C160": [3.07, -2.69], "O232": [-0.09, 4.46, -0.5], "C181": [3.76, 2.31], "N186": [1.87, -4.3, -0.36], "Si214": [-2.1, -3.26, 3.78], "O263": [-1.65, -4.41, 2.72], "O226": [0.59, -5.31, 1.72]}, "PBEsol's initial-state changes of the near atoms' lines, with no hole, eV": {"Si199 2p": -0.49, "O251 1s": -0.02, "O266 1s": -0.2, "N188 1s": -0.04, "Si180 2p": -0.03, "C159 1s": 0.09, "C157 1s": 0.06, "Si201 2p": -0.08, "N187 1s": 0.07, "O273 1s": 0.09, "O272 1s": -0.01, "C160 1s": -0.08, "O232 1s": 0.04, "N186 1s": 0.03, "Si214 2p": 0.01, "O263 1s": 0.03, "O226 1s": 0.03}}], "agreement_of_the_functionals_on_the_changes": {"margin": 0.1, "all methods": {"on_each_atom's_sign": {"agree": 4, "disagree": 0, "too_close_to_tell": 2}, "on_each_pair's_order": {"agree": 13, "disagree": 0, "too_close_to_tell": 2}}, "r²SCAN against HSE06": {"on_each_atom's_sign": {"agree": 4, "disagree": 0, "too_close_to_tell": 2}, "on_each_pair's_order": {"agree": 13, "disagree": 0, "too_close_to_tell": 2}, "mean_difference": -0.0217, "mean_absolute_difference_as_percent_of_the_mean_size": 3.1, "mean_absolute_difference_in_changes_between_atoms_as_percent_of_their_mean_size": 2.6}, "PBEsol against HSE06": {"on_each_atom's_sign": {"agree": 4, "disagree": 0, "too_close_to_tell": 2}, "on_each_pair's_order": {"agree": 13, "disagree": 0, "too_close_to_tell": 2}, "mean_difference": -0.0317, "mean_absolute_difference_as_percent_of_the_mean_size": 8.0, "mean_absolute_difference_in_changes_between_atoms_as_percent_of_their_mean_size": 8.1}}, "median minutes for one hole on 32 CPUs, with each functional starting from the last one's orbitals": {"PBEsol": 3.0, "r²SCAN": 4.1, "HSE06": 20.8}, "run_times": ["single points of the ground state in VASP, in PBEsol, then r²SCAN, then HSE06, 3 runs (283 to 284 atoms): 1,665 to 3,269 s each on 32 vCPUs (AMD EPYC, Intel Xeon).", "single points with a core hole in VASP, in PBEsol, then r²SCAN, then HSE06, 14 runs (283 to 284 atoms): 1,109 to 2,546 s each on 32 vCPUs (AMD EPYC, Intel Xeon).", "single points with a core hole and no empty bands in VASP, from PBEsol's ground state, in PBEsol (284 atoms): 228 s on 32 vCPUs (AMD EPYC)."]}